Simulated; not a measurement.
{"formula": "MgV3O9", "space_group": "C2/c", "property": "relaxed structure and formation energy", "method": {"name": "r²SCAN", "program": "dft", "known_error": "On oxides and halides in our tests, it missed measured formation enthalpies by 0.07 eV per atom and volumes by 1% on average. Its competing phases and elements may have used any of our builds. Put on one zero, their energies agreed within 0.13 meV per atom in nine of ten, but about one magnetic run in fifty ended in another state."}, "notes": ["The hull is built from a list of measured and predicted phases of these elements, in the same method. Most of those were relaxed by a learned potential and then loosely by DFT, which in a few left the potential's cell as it was.", "In our tests the cohesive energies of 22 transition metals missed by 0.4 eV per atom on average, and a compound carries its elements' errors in proportion.", "A label such as V1 counts that element's sites, in the structure's order.", "The formation energy is relative to hcp Mg, bcc V and O₂ molecules.", "Our list of phases has no other structure of this formula, so none was compared.", "Where the moments lie on non-metals, the gap in r²SCAN can be far narrower than a hybrid functional's.", "r²SCAN can choose the wrong magnetic order, or give one to a crystal that really has none."], "caution": "Some of these results are doubtful; see the notes after them.", "values": {"formation_energy_eV_per_atom": -2.39, "energy_above_hull_meV_per_atom": 131, "cohesive_energy_eV_per_atom": 5.57, "band_gap_eV": 0.07, "gap_is_direct": false, "least_direct_gap_eV": 0.16, "density_g_per_cm3": 2.58, "volume_Å3_per_atom": 15.91, "magnetic_order": "ferromagnetic", "kind_of_order_is_decided_in_this_method": false, "net_moment_μB_per_formula_unit": 1.0, "dimensions_of_bonding": 3, "is_polar": false, "nearest_neighbours_Å": {"V–O": 1.63, "Mg–O": 2.05}, "neighbours": {"Mg": "6 O (2 at 2.05, 2 at 2.06 and 2 at 2.07 Å) [MgO₆ octahedron, angles 86 to 94°]", "V1 and V2": "4 O at 1.63 to 1.80 Å [VO₄ tetrahedron, uneven bonds, angles 101 to 112°]", "O1": "2 V at 1.77 Å (180° apart)", "O2": "2 V at 1.73 and 1.80 Å (152° apart)", "O3, O4 and O5": "1 V at 1.63 to 1.68 Å and 1 Mg at 2.05 to 2.07 Å"}, "shortest_distances_of_other_pairs_Å": {"V–V": 3.43, "Mg–V": 3.44}, "lowest_mixture_of_other_formulas": [{"formula": "MgV2O6", "space_group": "C2/c", "share_of_atoms": 0.692, "formation_energy_eV_per_atom": -2.676, "structure_is_by_analogy": true}, {"formula": "V2O5", "space_group": "P4/n", "share_of_atoms": 0.269, "formation_energy_eV_per_atom": -2.478, "structure_is_from": "our own calculations"}, {"formula": "O2", "space_group": "C2/m", "share_of_atoms": 0.038, "formation_energy_eV_per_atom": -0.028, "structure_is_from": "the Materials Project"}], "energy_above_that_mixture_meV_per_atom": 131}, "structure": {"cell": {"a": 14.189, "b": 7.21, "c": 10.144, "beta": 127.15}, "sites": [["Mg", "4c", 0.25, 0.25, 0], ["V", "4e", 0, 0.4643, 0.25], ["V", "8f", 0.1231, 0.1031, 0.1823], ["O", "4a", 0, 0, 0], ["O", "8f", 0.0748, 0.3264, 0.2007], ["O", "8f", 0.0932, 0.3878, 0.9023], ["O", "8f", 0.1688, 0.0266, 0.8451], ["O", "8f", 0.2313, 0.131, 0.1689]], "relaxed_in": "r²SCAN", "before_relaxation": {"source": "a calculated one from the Alexandria database", "space_group": "C2/c", "cell": {"a": 14.688, "b": 7.262, "c": 10.475, "beta": 127.16}, "sites": [["Mg", "4c", 0.25, 0.25, 0], ["V", "4e", 0, 0.4705, 0.25], ["V", "8f", 0.1201, 0.1066, 0.1783], ["O", "4a", 0, 0, 0], ["O", "8f", 0.0698, 0.3265, 0.1945], ["O", "8f", 0.0983, 0.3898, 0.901], ["O", "8f", 0.1683, 0.0272, 0.8401], ["O", "8f", 0.2254, 0.1348, 0.1611]]}}, "notes_on_the_results": {"notes": ["A learned potential took the relaxation's first steps, and DFT finished it. Its relaxation looked for no distortion of lower symmetry, except any that an order of spins or orbitals brings. A separate calculation of its harmonic phonons, in the same method, gave an imaginary mode. That may mean that the crystal would distort at 0 K, but in a metal or a magnet it can also be only an error of that calculation. These values are for the structure as given.", "Through its 6 O, Mg shares corners with 6 V. Through its 4 O, each V shares corners with 2 Mg and 2 V (V–O–V 152 to 180°).", "The MgV₂O₆ in the mixture lies 13 meV per atom below a measured form, which is in space group C2/m (COD 1522587).", "The V₂O₅ in the mixture lies 12 meV per atom below a measured form, which is in space group Pmmn (COD 2020756).", "The magnetic order is undecided, since the lowest states are too close to rank with confidence.", "The band gap is indirect, from a point near k = (0.36, 0, 0.05) to the zone-boundary point k = (1, 0, 0). Both edges of the gap belong to the minority spin. The least direct gap within one spin lies at a point near k = (0.06, 0, 0.25). Here k is in the reciprocal axes of the conventional cell."]}, "run_times": {"relaxation_and_ground_state": ["The learned potential PET-OMat, first guess at the structure, which DFT may not use (26 atoms): 10 s on 4 vCPUs (AMD EPYC).", "r²SCAN single point (26 atoms, 24 k-points, spin-polarised): 3 s on one H100 GPU.", "r²SCAN single point, 14 runs: from 8 s (26 atoms, 72 k-points, light settings) to 45 s (52 atoms, 50 k-points, spin-polarised, light settings) on 16 vCPUs, summing to 5.5 min.", "r²SCAN relaxation, 2 runs (26 atoms): 4 s (100 k-points, 7 steps) and 6 s (96 k-points, spin-polarised, 11 steps) on one H100 GPU.", "r²SCAN single point, 2 runs (26 atoms, 72 k-points, spin-polarised, light settings): 42 to 48 s each on 16 vCPUs (AMD EPYC).", "r²SCAN single point with band energies, 2 runs (26 atoms, 240 k-points, spin-polarised): 49 s (bands at 11 k-points) and 97 s (bands at 195 k-points) on 16 vCPUs.", "r²SCAN single point with band energies (26 atoms, 240 k-points, bands at 53 k-points, spin-polarised): 4 s on one H100 GPU.", "Together these used 2.5 vCPU-hours and 18 s of an H100."]}}